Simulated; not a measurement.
{"formula": "Cs2KIn3F12", "space_group": "R-3m", "property": "band gap", "method": {"name": "HSE06, without phonons or spin–orbit coupling, but for the values that name the coupling", "program": "dft"}, "structure": {"cell": {"a": 8.006, "c": 18.739}, "sites": [["Cs", "6c", 0, 0, 0.3819], ["K", "3a", 0, 0, 0], ["In", "9d", 0.5, 0, 0.5], ["F", "18h", 0.1283, 0.8717, 0.155], ["F", "18h", 0.1534, 0.8466, 0.7263]], "relaxed_in": "r²SCAN", "starting_structure": "a calculated one from the Alexandria database"}, "values": {"band_gap_eV": 6.76, "gap_type": "direct", "valence_top_at": "Γ", "conduction_bottom_at": "Γ", "least_direct_gap_eV": 6.76, "band_gap_with_spin_orbit_eV": 6.76}, "ground_state": {"method": "r²SCAN", "program": "dft", "energy_above_hull_meV_per_atom": 18, "band_gap_eV": 5.48, "magnetic_order": "none"}, "notes_on_the_results": {"notes": ["Spin–orbit coupling doesn't change the gap in r²SCAN on this structure, and so is taken not to change HSE06's."], "on_the_method": {"known_error": "In our tests on 19 halides to which it gave over 6 eV, HSE06 was 2 eV narrower than the measured gap on average."}}, "run_times": {"this_property": ["HSE06 single point with band energies (18 atoms, 16 k-points, bands at 3 k-points): 39 s on 16 vCPUs (Intel Xeon).", "r²SCAN+SOC single point with band energies (18 atoms, 3×3×3 k-mesh, with a search for the band edges over many further k-points): 17 s on 16 vCPUs (Intel Xeon).", "Together these used 15 vCPU-minutes.", "Of these, the runs added for a study of the band edges with spin–orbit coupling (methods run: r²SCAN+SOC) used 4.5 vCPU-minutes.", "A calculation may also rest on runs that weren't added for it."]}}